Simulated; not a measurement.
{"formula": "Sc4IrAl12", "space_group": "Im-3m", "property": "electric field gradients and quadrupole couplings", "method": {"name": "r²SCAN", "program": "dft", "known_error": "In our tests on 74 crystals, 83 quadrupole couplings of various elements lay typically 10% from the measured ones, and within 25% four times in five, though small ones can be far off."}, "notes": ["The gradients are for atoms at rest. Vzz is the tensor's principal value of largest size. A coupling is the size of eQVzz/h, for the isotope's tabulated quadrupole moment Q (Stone, IAEA, INDC(NDS)-0833, 2021). A site's number counts its element's sites in the structure's order.", "Spin–orbit coupling is left out, which can move the gradients at and beside Ir. In our tests it moved some heavy elements' by next to nothing, and Bi's in Bi₂Se₃ by over half."], "caution": "Some of these results are doubtful; see the notes after them.", "values": {"sites": {"Sc": {"Vzz_1e21_V_per_m2": 2.23, "asymmetry": 0.0, "isotope": "45Sc", "quadrupole_coupling_size_MHz": 11.9, "highest_NQR_line_MHz": 2.54}, "Ir": {"Vzz_1e21_V_per_m2": 0.0}, "Al1": {"Vzz_1e21_V_per_m2": 1.56, "asymmetry": 0.0, "Vzz_axis": "along ⟨100⟩", "isotope": "27Al", "quadrupole_coupling_size_MHz": 5.54, "highest_NQR_line_MHz": 1.66}, "Al2": {"Vzz_1e21_V_per_m2": -1.55, "asymmetry": 0.0, "Vzz_axis": "along ⟨100⟩ (towards a neighbouring Ir)", "isotope": "27Al", "quadrupole_coupling_size_MHz": 5.49, "highest_NQR_line_MHz": 1.65}}}, "structure": {"cell": {"a": 8.369}, "sites": [["Sc", "8c", 0.25, 0.25, 0.25], ["Ir", "2a", 0, 0, 0], ["Al", "12d", 0.25, 0, 0.5], ["Al", "12e", 0.2883, 0, 0]], "relaxed_in": "r²SCAN", "starting_structure": "a calculated one from the Alexandria database"}, "ground_state": {"method": "r²SCAN", "program": "dft", "energy_above_hull_meV_per_atom": 58, "magnetic_order": "none"}, "notes_on_the_results": {"notes": ["By Löwdin's projections, Al1's p orbital along the axis of Vzz holds 0.66 electrons, and the two across it 0.82 each on average; Al2's p orbital along the axis of Vzz holds 0.76 electrons, and the two across it 0.76 each on average. These counts move charge from anions to cations, so they compare only between sites with like neighbours, and to about 0.03 electron. In our tests an imbalance of under 0.2 electron followed the gradient poorly.", "At Sc, a coarser mesh of k-points may change the gradient by up to a quarter, or by 0.04 × 10²¹ V/m² where it is small."]}, "run_times": {"this_property": ["r²SCAN single point with electric field gradients (17 atoms, 9×9×9 k-mesh): 8 s on 16 vCPUs (AMD EPYC).", "r²SCAN single point with electric field gradients (17 atoms, 7×7×7 k-mesh): 9 s on 4 vCPUs (AMD EPYC).", "r²SCAN single point (17 atoms, 7×7×7 k-mesh): 12 s on 4 vCPUs (AMD EPYC).", "Together these used 3.5 vCPU-minutes."]}}